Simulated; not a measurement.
{"formula": "Zr2TeS3", "space_group": "C2/m", "property": "band gap", "method": {"name": "HSE06, without phonons or spin–orbit coupling, but for the values that name the coupling", "program": "dft"}, "notes": ["The change that spin–orbit coupling makes to the gap is from HSE06 made self-consistent with it.", "In our tests on 16 gaps under 4 eV, HSE06 with the coupling was 0.2 eV narrower than measured on average, and it can be 1 eV narrower in an ionic crystal.", "Coordinates of k are in the reciprocal axes of the conventional cell."], "values": {"band_gap_eV": 0.45, "gap_type": "indirect", "valence_top_at": "Γ", "conduction_bottom_at": "zone-boundary point k = (0.5, 0.5, 0)", "least_direct_gap_eV": 0.57, "least_direct_gap_at": "Γ", "band_gap_with_spin_orbit_eV": 0.39, "least_direct_gap_with_spin_orbit_eV": 0.52}, "structure": {"cell": {"a": 14.169, "b": 3.753, "c": 12.967, "beta": 117.4}, "sites": [["Zr", "4i", 0.2526, 0, 0.1232], ["Zr", "4i", 0.2458, 0, 0.6203], ["Te", "4i", 0.1009, 0, 0.2159], ["S", "4i", 0.139, 0, 0.7347], ["S", "4i", 0.3622, 0, 0.5125], ["S", "4i", 0.3618, 0, 0.014]], "relaxed_in": "r²SCAN+rVV10", "starting_structure": "a calculated one from the Alexandria database"}, "ground_state": {"method": "r²SCAN+rVV10", "program": "dft", "energy_above_hull_meV_per_atom": 12, "band_gap_eV": 0.14, "band_gap_with_spin_orbit_eV": 0.09, "magnetic_order": "none"}, "notes_on_the_results": {"notes": ["The coupling changes the ground state's gap, and its direct gaps on average, by so little that the bands are taken not to be inverted by it."], "on_the_method": {"known_error": "In our tests on 27 semiconductors to which it gave under 1 eV, HSE06 missed the measured gap by 0.2 eV on average."}}, "run_times": {"this_property": ["HSE06 single point with band energies, 6 runs (12 atoms): from 23 s (24 k-points, bands at 5 k-points) to 33 s (24 k-points, bands at 3 k-points) on 16 vCPUs (AMD EPYC), summing to 2.9 min.", "HSE06+SOC single point (12 atoms, 36 k-points): 2.9 min on 16 vCPUs (AMD EPYC).", "HSE06+SOC single point with band energies (12 atoms, 36 k-points, bands at 5 k-points): 2.4 min on 32 vCPUs (AMD EPYC).", "Together these used 2.8 vCPU-hours."]}}